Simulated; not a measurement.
{"formula": "ZnGa2SiAs4", "space_group": "I-42m", "property": "point defect", "of": {"defect": "Ga vacancy"}, "method": {"name": "HSE06 supercell at one k-point, with the atoms held where r²SCAN left them after a search in PBEsol, and corrected for its size, with a higher spin's energy counted from its closed shell's by a second code", "program": "VASP 6.6.1, with our DFT code for the band gap and the permittivities, our DFT code for the energy of a higher spin against its closed shell, and pydefect 0.10.1 for the correction", "known_error": "This sort of defect wasn't checked systematically, but donors' levels deeper than 0.1 eV were 0.3 eV from measured ones on average, and anion vacancies' 0.5 eV. None of those checks against measurement had a state whose energy was counted from its closed shell's by a second code, as one is here."}, "notes": ["The remaining notes are on the crystal's structure and ground state.", "The gap in r²SCAN is typically 20 to 30% too narrow, by our tests."], "caution": "Some of these results are doubtful; see the notes after them.", "values": {"host_band_gap_eV": 1.68, "stable_charges": [3, 2, 1, -1, -2, -3], "further_charges_may_be_stable": true, "transition_levels": [{"charges": "+3/+2", "above_valence_band_eV": 0.0, "below_conduction_band_eV": 1.68}, {"charges": "+2/+1", "above_valence_band_eV": 0.24, "below_conduction_band_eV": 1.44}, {"charges": "+1/-1", "above_valence_band_eV": 0.56, "below_conduction_band_eV": 1.12}, {"charges": "-1/-2", "above_valence_band_eV": null, "below_conduction_band_eV": null}, {"charges": "-2/-3", "above_valence_band_eV": 1.01, "below_conduction_band_eV": 0.67}]}, "structure": {"cell": {"a": 5.637, "c": 11.126}, "sites": [["Zn", "2a", 0, 0, 0], ["Ga", "4d", 0, 0.5, 0.25], ["Si", "2b", 0, 0, 0.5], ["As", "8i", 0.2435, 0.2435, 0.3781]], "relaxed_in": "r²SCAN", "starting_structure": "a calculated one from the Alexandria database"}, "ground_state": {"method": "r²SCAN", "program": "our DFT code", "energy_above_hull_meV_per_atom": 1, "magnetic_order": "none"}, "notes_on_the_results": {"notes": ["Charges from +3 to −3 were calculated, in a supercell of 48 atoms whose images lie 10.5 Å apart. There, at one mean-value k-point, away from Γ, VASP relaxed 32 defect structures with PBEsol, and then, with r²SCAN, the best at each charge that the defect held. A relaxation stops, often at its first step in the second functional, once it is predicted to gain under 4 meV more in the first or 8 meV in the second, and that gain is counted. One that runs out of steps may have up to 50 meV left. The size correction (after Kumagai and Oba) uses a static permittivity of 13.1.", "VASP then ran HSE06 on seven of the defect's structures and on the perfect cell, with the atoms held. Those are the states that were stable in r²SCAN or might become so, and the hybrid hasn't tested any other charge. The valence-band top is the perfect cell's highest level, moved by r²SCAN's step from its k-point to the true top, and the gap of 1.7 eV is HSE06's by our DFT code.", "A hybrid can put a charge's structures and spins in another order than r²SCAN does, and tends to favour bonds between anions. So any other one that r²SCAN had relaxed was to be repeated too, if by r²SCAN's differences of energy it would come within 0.2 eV of being stable in HSE06, or within 0.8 eV where it has more such bonds than r²SCAN's choice. That added three runs, at a charge of 0 and −1, but none of them changes the stable states.", "As the Fermi level rises through the gap, the defect's charge goes from +3 to +2, then +1, then −1, then −2, then −3. (+3/+2) lies 0.00 eV above the valence-band top and 1.68 eV below the conduction-band bottom. (+2/+1) lies 0.24 eV above the valence-band top and 1.44 eV below the conduction-band bottom. (+1/−1) lies 0.56 eV above the valence-band top and 1.12 eV below the conduction-band bottom. It takes more than one electron at once (negative U), and there the charge 0 lies 0.32 eV higher. (−2/−3) lies 1.01 eV above the valence-band top and 0.67 eV below the conduction-band bottom.", "Counting from the valence-band top, the study from r²SCAN's energies, in the same gap, has (+2/+1) at 0.18 eV; (+1/−2) at 0.46 eV; (−2/−3) at 0.81 eV.", "At a charge of −3, its 4 nearest As (at first 2.45 Å away) move about 0.25 Å inwards. At a charge of −2, with one unpaired electron and 47% of the atoms' spin on two As, its 4 nearest As (at first 2.45 Å away) move about 0.25 Å inwards. At a charge of −1, with two unpaired electrons and 49% of the atoms' spin on three As, its 4 nearest As (at first 2.45 Å away) move about 0.2 Å inwards. At a charge of +1, one As atom nearby moves 2.3 Å, into the empty site, and then has 3 As at 2.49 Å. At a charge of +2, with one unpaired electron and 46% of the atoms' spin on one Si, one As atom nearby moves 2.2 Å, into the empty site, and then has 3 As at 2.49 Å.", "Where a closed shell's last filled and first empty orbitals lay close in energy and were at least partly localised, our DFT code relaxed it in r²SCAN both without spin and as a triplet. For the charge of −1, where they lay 0.28 eV apart, the triplet was then relaxed in VASP too, and there it lies 0.07 eV higher than the closed shell. So the spin at −1 is unsure in r²SCAN. Our DFT code then ran HSE06 on both spins, each held at its own structure in r²SCAN. The higher spin's energy is VASP's for the closed shell plus our DFT code's difference, and its atoms' spins are our DFT code's, by Hirshfeld's partition. In HSE06 the triplet at −1 is no higher or lower than the closed shell, and takes its place. That is too near for HSE06 to settle the spin. No state with opposed spins and no net moment was sought.", "At a charge of −1 a carrier has a wide orbital, which in so small a cell gains up to 0.12 eV too much by exchange with itself, so it may be bound that much less.", "At a charge of −1 or above, the vacancy's holes can bond the anions around it in many ways. So further starting structures brought those anions together, or moved one towards the empty site. The most promising new structures, if any, were also relaxed in r²SCAN, and count where it finds them clearly lower. A still lower one isn't ruled out. That near the valence-band top, and at so high a charge, (+3/+2) and (+2/+1) may not lie in the gap at all, given the error of the correction for the cell's size.", "Each charge's spin was chosen at a k-point that splits degenerate levels, and in PBEsol unless another came close there or a triplet was run as above, so a higher one may be the true one. At a charge of +1 and +2 it has in effect become As on Ga's site beside a vacancy of As. No barrier to that change was calculated, so a plain vacancy may persist, with other levels. Only the nearest neighbours are listed, so longer bonds may be left out.", "The study in r²SCAN has these doubts, which the hybrid hasn't tested. With the Fermi level at the conduction-band bottom, Zn on Ga's site and a distant vacancy of Zn together cost 1.0 eV less, so there this vacancy may turn into such a pair. With the Fermi level at the valence-band top, Si on Ga's site and a distant vacancy of Si together cost 0.8 eV less, so there this vacancy may turn into such a pair.", "Separate calculations, on this crystal or similar ones, suggest that, at a charge of −2 or −3, the vacancy may have a lower structure than this search found, in which an atom of another element has left its own site for the empty one. So the values that this is estimated to change most aren't given, and others may be off by some tenths of an eV. The other values and notes are for the structures that were found, which may persist behind a barrier that wasn't calculated."]}, "run_times": {"this_property": ["Our DFT code, r²SCAN single point (8 atoms, 75 k-points): 11 s on 4 vCPUs (AMD EPYC).", "Our DFT code, HSE06 single point with band energies (8 atoms, 5×5×5 k-mesh, bands at 3 k-points): 82 s on 16 vCPUs (AMD EPYC).", "Our DFT code, r²SCAN single point with band energies (8 atoms, 5×5×5 k-mesh, bands at 4 k-points): 11 s on 4 vCPUs (AMD EPYC).", "Our DFT code, r²SCAN DFPT Γ-point phonons, permittivity and Born charges with their ground state (8 atoms, 147 k-points, 8×8×8 k-mesh for the density and further k-points of its own for the field's response): 42 s on 16 vCPUs (AMD EPYC).", "pydefect, finite-size charge corrections, 50 runs: 2 to 11 s each on 4 vCPUs, summing to 2.9 min.", "Our DFT code, r²SCAN relaxation of a supercell's atoms, to compare its spins, 2 runs (47 atoms, 1 k-point): 2.0 min (3 steps) and 4.0 min (spin-polarised, 4 steps) on 4 vCPUs (Intel Xeon).", "Our DFT code, HSE06 single point of a supercell, to compare its spins, 2 runs (47 atoms, 1 k-point): 80 s and 2.7 min (spin-polarised) on 4 vCPUs (Intel Xeon).", "Its runs, timed or not, include those on the perfect crystal, and the semilocal search for the defect's structures."]}}